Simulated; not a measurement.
{"material": "amorphous SiO₂/largely crystalline HfO₂ with an oxide layer of 75% P and 25% Y", "family": "dipole layers between amorphous silica and largely crystalline hafnia", "design": {"dopant": "P", "codopant": "Y", "share": 25}, "added_cations_1e14_per_cm2": {"P": 5.44, "Y": 1.81}, "method": "Learned potentials made this structure. NEP89 quenched the two films, and PET-MAD relaxed them, and then, with every mass set to 25 u, melted the middle of the stack at 5000 K, held it at 3200 K for 4.5 ps, cooled it to 1400 K in 9 ps and then to 100 K, and relaxed it. r²SCAN at 500 eV (PAW, Γ point, dipole correction) then relaxed it for up to 12 steps, towards 0.12 eV/Å. Atoms tagged 0 stayed where the potentials put them, and those tagged 2 moved as one body. The undoped stacks' and crystalline oxides' values were calculated beforehand in the DFT code, with the same PAW files. A threshold shift is the vacuum step of a blank, which is the same stack with a layer of HfO₂, less this stack's. Each film's order is measured by the strongest Bragg peak of its outermost 12 cations, which is 1 in a perfect crystal. With only that many atoms, even a glass has a sizeable peak by chance. They are mostly atoms that are held during the melt, so either film can be less ordered nearer the layer. A cell counts only if a chain of bonds to oxygen joins the silica to the hafnia. By our own rule, a bond is within 1.25 times the sum of two covalent radii, or 3.1 Å for Ag, Cd, Hg, Tl, Pb, Bi and Po. This test wasn't applied to the blank's cells, or to those of the check against measurements. In trials with P alone, no chain of bonds joined the silica to the hafnia in 3 of 16 cells. The shift of such a cell is that of two separate faces with the oxide between them, and not of a bonded gate stack.", "check_against_measurements": "This method missed its check: for six elements, differences between mean shifts were 0.32 V off, where 0.25 was allowed and predicting no change gives 0.44. That supports a large change's direction, and not its size. The other quantities are unchecked. No measured shift was compared for P. Measured with Y alone, in other stacks: −0.14 V for 0.1 nm of its oxide, and −0.22 V for 0.7 nm (Zheng et al., IEEE Transactions on Electron Devices, 2022).", "limits": "There is no silicon channel, gate metal or fixed charge, and the layer was put at the interface by hand. The potentials have no explicit long-range electrostatics. PET-MAD's energies favour large dipoles more than r²SCAN's do, so it probably exaggerates differences between layers. The slab's free faces can set its gap. The melt's height is fixed by an assumed volume for each oxide, which the added thickness mostly repeats.", "zero_of_the_shifts": "The blank only adds HfO₂ to HfO₂, which should shift nothing, yet its vacuum step lies 0.26 ± 0.05 V from that of the stack with no layer, for an unknown cause. So the zero of these shifts is unsure by about that much, and those from the blank were mostly more negative than the measured ones.", "threshold_shift_of_all_cells_V": {"mean": -0.42, "standard_error": 0.111, "cells": 114, "mean_from_the_stack_with_no_layer": -0.139}, "r2SCAN": {"vacuum_step_hafnia_less_silica_eV": 0.486, "slab_gap_eV": 3.51, "highest_filled_state_shares": {"O": 0.95, "Si": 0.0, "Hf": 0.05, "P": 0.0, "Y": 0.0}, "lowest_empty_state_shares": {"O": 0.61, "Si": 0.39, "Hf": 0.0, "P": 0.0, "Y": 0.0}, "threshold_shift_V": -1.752, "largest_force_left_eV_per_angstrom": 2.013, "dopants": {"P": {"effective_coordination_number": 3.89, "oxygen_bond_angstrom": 1.535, "share_of_its_oxygens_on_Si": 0.32, "share_of_its_oxygens_on_Hf": 0.45}, "Y": {"effective_coordination_number": 4.12, "oxygen_bond_angstrom": 2.179, "share_of_its_oxygens_on_Si": 0.5, "share_of_its_oxygens_on_Hf": 0.4}}, "strongest_Bragg_peak_of_the_outermost": {"Hf": 1.0, "Si": 0.61}, "fewest_bonds_to_cut_to_part_the_films": 6, "Si_O_Si_bridges": 42, "oxygens_on_one_Si": 12, "O_O_bonds": 0}, "structure_from_the_learned_potentials": {"cell_angstrom": [10.5, 10.5, 30.0], "elements": "O O Si O O O O O O Si Si O Si Si Si O O O Si O O O Si O O O Si Si O O Si O O O Si O Si O O Si O O O O O Si O Si O Si Si O O Si Si Si O O O O O Si O O O O Si Si O O O O Hf O O Hf Hf O O Hf O O O Hf O O O O O O O O O Hf O O O Hf Hf O O Hf O Hf O O Hf O Hf O Hf O O O Hf O Hf Hf O O O O O Hf Hf O Hf Hf Hf Hf O O O O O O Hf O O O O Hf O O O O P P O O O O O O O O P O Y O O O O O P P O Y P O", "tags": "01111011100000101111101111100001011011100010001001100011011011101101010121122121111122211211222211222111122221212111122222112112111111221122222211111111111111111111111111", "positions_angstrom": [[4.499, 5.243, 8.029], [1.718, 2.788, 10.039], [6.096, 2.272, 13.591], [6.828, 7.797, 13.096], [4.013, 8.19, 12.058], [5.368, 9.921, 7.859], [7.696, 2.195, 13.455], [8.767, 0.641, 9.968], [10.305, 6.5, 10.459], [0.792, 3.009, 8.68], [7.914, 2.068, 6.405], [8.447, 5.785, 8.539], [2.76, 0.124, 5.665], [0.438, 2.083, 5.895], [8.921, 6.874, 9.678], [2.792, 8.955, 5.252], [0.971, 4.762, 11.897], [9.15, 8.474, 9.29], [0.456, 6.294, 11.926], [7.748, 6.846, 10.816], [0.444, 10.032, 10.8], [0.823, 3.657, 5.51], [4.625, 8.272, 10.58], [5.835, 1.24, 9.81], [8.58, 9.208, 11.714], [7.593, 2.968, 10.618], [9.291, 2.292, 13.373], [3.788, 9.513, 8.053], [1.086, 4.467, 7.961], [6.609, 2.054, 5.4], [2.963, 7.455, 6.082], [4.855, 6.756, 10.046], [4.731, 3.863, 5.775], [5.522, 2.092, 12.094], [4.468, 5.235, 9.643], [4.02, 1.155, 5.246], [2.161, 3.885, 11.229], [1.644, 7.283, 12.389], [6.109, 8.898, 10.804], [8.201, 5.135, 7.082], [9.337, 1.757, 5.652], [6.716, 5.608, 6.513], [9.778, 2.367, 11.782], [8.079, 3.522, 7.109], [2.84, 0.066, 7.284], [6.01, 0.874, 8.275], [5.355, 3.972, 10.148], [5.057, 2.26, 5.933], [9.622, 5.495, 6.311], [8.966, 2.196, 10.365], [6.031, 2.601, 10.658], [3.342, 8.028, 7.559], [1.396, 0.926, 5.205], [5.08, 5.308, 6.5], [2.704, 8.363, 12.964], [9.691, 6.73, 14.681], [7.493, 1.018, 7.596], [10.278, 1.171, 13.865], [5.253, 3.498, 14.176], [1.676, 6.366, 6.099], [3.072, 4.952, 10.434], [7.333, 8.206, 11.586], [9.798, 3.033, 9.289], [4.261, 6.503, 5.702], [3.711, 9.275, 9.68], [9.839, 6.503, 13.099], [0.707, 5.04, 6.449], [9.45, 9.706, 10.387], [0.707, 1.94, 7.477], [2.662, 2.969, 12.498], [5.08, 1.998, 7.546], [3.558, 5.516, 14.225], [9.048, 4.656, 23.256], [2.129, 2.25, 20.963], [5.942, 1.994, 20.126], [3.796, 2.069, 24.362], [7.296, 2.07, 24.364], [1.271, 8.887, 17.138], [5.545, 6.018, 24.737], [2.067, 9.227, 19.226], [1.949, 10.168, 21.115], [5.509, 10.266, 21.177], [0.208, 10.227, 19.177], [9.29, 8.78, 19.536], [0.292, 8.792, 22.98], [9.049, 3.214, 24.786], [3.796, 8.792, 22.977], [2.047, 5.066, 21.034], [7.069, 8.885, 15.379], [3.8, 6.07, 22.778], [7.518, 4.392, 19.067], [5.378, 2.35, 16.703], [7.29, 8.791, 22.979], [9.041, 9.904, 23.263], [7.294, 6.072, 22.778], [9.042, 0.77, 24.736], [0.586, 7.762, 19.825], [0.09, 6.017, 20.637], [5.544, 9.908, 23.266], [7.301, 3.542, 22.97], [2.045, 3.211, 24.78], [2.045, 3.632, 19.515], [8.959, 1.975, 20.36], [5.974, 3.134, 18.484], [9.068, 4.75, 21.207], [0.296, 6.072, 22.777], [5.549, 4.658, 23.255], [5.545, 0.773, 24.743], [0.293, 7.315, 24.366], [9.077, 10.02, 21.19], [3.795, 7.316, 24.366], [3.413, 0.172, 19.007], [9.04, 8.46, 24.791], [5.481, 4.73, 21.172], [9.25, 3.214, 18.756], [3.219, 7.908, 20.089], [7.21, 5.705, 20.628], [0.294, 2.069, 24.36], [2.044, 6.016, 24.733], [3.798, 3.54, 22.968], [2.044, 0.769, 24.733], [0.292, 0.821, 22.777], [5.812, 6.986, 20.072], [7.292, 0.607, 20.649], [7.291, 7.316, 24.367], [3.179, 5.491, 18.699], [3.265, 3.435, 14.547], [2.044, 9.903, 23.261], [0.374, 1.063, 20.652], [4.06, 6.289, 20.62], [10.316, 8.118, 15.211], [5.368, 4.992, 17.598], [9.72, 10.3, 16.325], [3.513, 1.539, 15.302], [3.802, 0.821, 22.779], [2.044, 8.459, 24.789], [3.963, 1.168, 20.552], [7.705, 2.074, 17.9], [7.292, 0.822, 22.78], [0.296, 3.541, 22.966], [5.541, 8.463, 24.795], [2.048, 4.655, 23.255], [9.045, 6.018, 24.735], [5.547, 3.216, 24.781], [3.743, 6.615, 16.524], [2.215, 9.825, 13.179], [4.882, 1.139, 15.908], [6.922, 7.641, 14.619], [3.334, 7.956, 14.494], [8.052, 6.626, 14.94], [9.486, 3.736, 14.164], [5.603, 6.822, 14.954], [8.716, 7.091, 20.384], [1.268, 3.504, 15.009], [9.334, 8.21, 17.521], [9.81, 3.419, 16.667], [10.393, 3.974, 15.414], [7.609, 9.92, 19.003], [1.215, 0.893, 12.273], [10.415, 5.547, 15.524], [5.849, 1.012, 14.627], [5.158, 10.385, 16.666], [0.216, 4.783, 19.074], [3.195, 4.186, 16.546], [3.904, 5.229, 17.377], [4.031, 6.707, 14.991], [0.608, 2.317, 18.964], [7.572, 0.035, 16.948], [10.351, 8.951, 16.604], [3.909, 2.945, 19.161]]}, "structure_after_r2SCAN": {"cell_angstrom": [10.5, 10.5, 30.0], "elements": "O O Si O O O O O O Si Si O Si Si Si O O O Si O O O Si O O O Si Si O O Si O O O Si O Si O O Si O O O O O Si O Si O Si Si O O Si Si Si O O O O O Si O O O O Si Si O O O O Hf O O Hf Hf O O Hf O O O Hf O O O O O O O O O Hf O O O Hf Hf O O Hf O Hf O O Hf O Hf O Hf O O O Hf O Hf Hf O O O O O Hf Hf O Hf Hf Hf Hf O O O O O O Hf O O O O Hf O O O O P P O O O O O O O O P O Y O O O O O P P O Y P O", "tags": "01111011100000101111101111100001011011100010001001100011011011101101010121122121111122211211222211222111122221212111122222112112111111221122222211111111111111111111111111", "positions_angstrom": [[4.499, 5.243, 8.029], [1.818, 2.683, 9.901], [5.875, 1.905, 13.507], [6.784, 7.674, 13.045], [3.914, 8.137, 12.072], [5.368, 9.921, 7.859], [7.469, 1.692, 13.389], [8.846, 0.583, 9.913], [10.311, 6.367, 10.403], [0.792, 3.009, 8.68], [7.914, 2.068, 6.405], [8.447, 5.785, 8.539], [2.76, 0.124, 5.665], [0.438, 2.083, 5.895], [8.938, 6.838, 9.685], [2.792, 8.955, 5.252], [1.006, 4.529, 11.74], [9.199, 8.426, 9.305], [0.459, 6.038, 11.844], [7.737, 6.829, 10.784], [0.442, 9.929, 10.898], [0.823, 3.657, 5.51], [4.545, 8.246, 10.609], [5.883, 1.269, 9.804], [8.512, 9.188, 11.691], [7.67, 2.877, 10.731], [9.052, 1.906, 13.405], [3.788, 9.513, 8.053], [1.086, 4.467, 7.961], [6.609, 2.054, 5.4], [2.963, 7.455, 6.082], [4.768, 6.735, 10.056], [4.731, 3.863, 5.775], [5.369, 2.274, 12.019], [4.527, 5.192, 9.646], [4.02, 1.155, 5.246], [2.232, 3.639, 11.184], [1.62, 7.033, 12.337], [6.037, 8.858, 10.823], [8.201, 5.135, 7.082], [9.337, 1.757, 5.652], [6.716, 5.608, 6.513], [9.75, 2.129, 11.894], [8.079, 3.522, 7.109], [2.84, 0.066, 7.284], [6.01, 0.874, 8.275], [5.614, 4.052, 10.005], [5.057, 2.26, 5.933], [9.622, 5.495, 6.311], [9.029, 2.105, 10.427], [6.093, 2.648, 10.634], [3.342, 8.028, 7.559], [1.396, 0.926, 5.205], [5.08, 5.308, 6.5], [2.623, 8.101, 13.022], [9.621, 6.307, 14.555], [7.493, 1.018, 7.596], [9.952, 0.732, 13.931], [5.18, 3.028, 14.414], [1.676, 6.366, 6.099], [3.25, 4.705, 10.515], [7.283, 8.167, 11.567], [9.844, 3.014, 9.388], [4.261, 6.503, 5.702], [3.687, 9.272, 9.674], [9.802, 6.084, 12.979], [0.707, 5.04, 6.449], [9.465, 9.647, 10.413], [0.707, 1.94, 7.477], [2.608, 2.662, 12.44], [5.08, 1.998, 7.546], [3.57, 5.1, 14.142], [9.068, 3.96, 23.044], [2.19, 1.59, 20.737], [5.929, 1.337, 19.887], [3.816, 1.373, 24.149], [7.316, 1.374, 24.151], [1.309, 8.315, 16.932], [5.565, 5.322, 24.524], [2.091, 8.586, 19.006], [1.998, 9.527, 20.89], [5.535, 9.599, 20.962], [0.226, 9.592, 18.997], [9.293, 8.137, 19.324], [0.312, 8.096, 22.768], [9.069, 2.517, 24.573], [3.816, 8.095, 22.765], [2.091, 4.403, 20.841], [7.042, 8.5, 15.393], [3.82, 5.374, 22.565], [7.377, 3.803, 18.859], [5.55, 1.083, 16.534], [7.31, 8.094, 22.766], [9.061, 9.208, 23.051], [7.314, 5.375, 22.565], [9.062, 0.074, 24.523], [0.595, 7.137, 19.596], [0.154, 5.413, 20.434], [5.564, 9.212, 23.054], [7.321, 2.845, 22.757], [2.065, 2.515, 24.567], [2.087, 2.979, 19.304], [8.954, 1.328, 20.275], [5.958, 2.431, 18.215], [9.113, 4.017, 20.855], [0.317, 5.376, 22.564], [5.569, 3.962, 23.042], [5.565, 0.077, 24.53], [0.313, 6.619, 24.154], [9.067, 9.335, 20.981], [3.815, 6.62, 24.154], [3.495, -0.531, 18.772], [9.06, 7.763, 24.578], [5.489, 4.099, 20.973], [9.23, 2.753, 18.846], [3.183, 7.254, 19.921], [7.186, 5.106, 20.41], [0.315, 1.372, 24.148], [2.064, 5.32, 24.52], [3.819, 2.844, 22.755], [2.064, 0.073, 24.521], [0.312, 0.125, 22.564], [5.817, 6.377, 19.856], [7.307, -0.03, 20.446], [7.311, 6.619, 24.155], [3.331, 4.894, 18.598], [3.14, 3.058, 14.518], [2.064, 9.207, 23.049], [0.394, 0.421, 20.462], [4.077, 5.68, 20.474], [10.302, 7.695, 14.998], [5.314, 4.198, 17.165], [9.741, 9.774, 16.282], [3.339, 1.185, 15.211], [3.822, 0.125, 22.566], [2.064, 7.763, 24.576], [3.982, 0.459, 20.336], [7.781, 1.562, 17.794], [7.312, 0.125, 22.567], [0.317, 2.845, 22.753], [5.562, 7.766, 24.583], [2.068, 3.959, 23.042], [9.065, 5.322, 24.522], [5.567, 2.519, 24.568], [3.814, 6.119, 16.457], [2.078, 9.51, 13.367], [4.604, 0.325, 15.525], [6.88, 7.333, 14.531], [3.229, 7.514, 14.47], [7.975, 6.264, 14.753], [9.178, 3.313, 14.249], [5.556, 6.503, 14.769], [8.756, 6.44, 20.205], [1.073, 3.091, 14.767], [9.411, 7.564, 17.314], [9.82, 2.989, 16.666], [10.252, 3.556, 15.372], [7.647, 9.339, 18.765], [1.104, 0.62, 12.561], [10.291, 5.131, 15.447], [5.39, 0.456, 14.111], [4.432, 9.384, 15.877], [0.319, 4.211, 18.884], [2.912, 3.78, 16.458], [3.892, 4.672, 17.209], [4.004, 6.304, 14.914], [0.55, 1.739, 18.864], [7.631, -0.349, 16.794], [10.377, 8.411, 16.448], [3.904, 2.26, 18.82]]}, "notes_on_the_results": {"note": "This is one small cell. Its step scatters from cell to cell by 0.6 to 1.2 V, depending on the layer, so only the mean of many is a prediction. A state's shares are as the DFT code divides it among the atoms, and another division would give other shares. In 26 of the 114 cells in the mean, cutting 3 bonds or fewer would part the two films. The other 88 have a mean shift of −0.44 ± 0.13 V."}, "run_times": ["melt and quench of 2 cells with the learned potential PET-MAD, 64 runs (170 atoms): 2,610 to 5,539 s each on 4 vCPUs (AMD EPYC, Intel Xeon).", "r²SCAN relaxation, 128 runs (170 atoms): 126 to 662 s each on 16 vCPUs (AMD EPYC, Intel Xeon).", "HSE06 single point, 3 runs (170 atoms): 481 to 887 s each on 16 vCPUs (AMD EPYC, Intel Xeon)."]}